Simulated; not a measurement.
{"material": "amorphous Lu₀.₈Si₀.₂O₁.₆ on 4H-SiC", "family": "amorphous insulators on GaN and silicon carbide", "design": {"channel": "4H-SiC", "host": "Lu", "guest": "Si", "share": 0.2, "nitrogen": 0}, "what": "one periodic stack of amorphous Lu₀.₈Si₀.₂O₁.₆ and 4H-SiC(0001), with two interfaces", "formula": "Lu28C120H24O68Si127", "method": "Quenched from the melt with the learned potential PET-MAD, and partly relaxed in r²SCAN with the channel's inner planes held. The barriers use this stack's line-up, HSE06 edges for the channel, and dielectric-dependent PBE0 edges for the vibrating glass. The channel is two mirrored halves, whose backs are capped with hydrogen and face each other across a gap.", "check_against_measurements": {"summary": "Barriers for holes were compared with 18 photoemission values from three groups, mostly of simple oxides on GaN. A change of insulator within one group's values was 0.63 eV off, against 1.03 eV for predicting no change, but among the metal oxides alone it was hardly better than predicting no change. Barriers for electrons failed the same check (1.6 eV off, no better than no change), and oxynitrides, the interface's own dipole and the other properties are unchecked.", "properties": {"barrier for holes": {"bar": "missed, with an error in a change of 0.63 eV, where 0.5 was allowed and predicting no change gives 1.03", "least_change_taken_as_resolved": "0.65 eV"}}, "failed": {"barrier for electrons": "an error in a change of 1.63 eV, against a bar of 0.50 and 1.60 for predicting no change"}}, "known_limit": "Against 12 measured cases on GaN and SiC, ten of this method's conduction edges were within about 0.8 eV, as often high as low. MgO's was about 3 eV too low, and that of an oxide of Al and Ti 1.5 eV too high. So a change in the barrier for electrons between insulators was no better than predicting none.", "caveats": ["By our own rule, a cell is partly crystallised if its cations' strongest Bragg peak is over half a perfect crystal's. Glassy ones have 0.15 to 0.4 of it, and some lie between.", "The hybrid's gaps of these glasses can miss those of real films by about 2 eV either way. Silica's is 9.9 eV against a measured 8.9 (Afanas'ev and Stesmans, 2000), and MgO's barriers on GaN are 2.3 eV for holes and 0.1 for electrons, against a measured 1.2 and 2.8 (Supardan and colleagues, 2019)."], "quench_ps": 14.1, "partly_crystallised": false, "strongest_bragg_peak_of_the_cations": 0.414, "barriers_ev": {"electrons": 1.004, "holes": 1.951}, "r2scan_gap_at_one_k_point_ev": 2.715, "largest_force_left_ev_angstrom": 0.089, "structure_from_learned_potential": {"lattice_angstrom": [[9.228, 5.328, 0.0], [-9.228, 5.328, 0.0], [0.0, 0.0, 43.455]], "sites_fractional": [["Si", 0.9999, 0.4977, 0.6302], ["Si", 0.1599, 0.8265, 0.6323], ["Si", 0.9959, 0.9957, 0.63], ["Si", 0.1672, 0.3348, 0.6295], ["Si", 0.3369, 0.6689, 0.6315], ["Si", 0.3406, 0.1691, 0.6307], ["Si", 0.4947, 0.494, 0.6294], ["Si", 0.6653, 0.8304, 0.6325], ["Si", 0.4986, 0.0004, 0.6314], ["Si", 0.6684, 0.3347, 0.6324], ["Si", 0.8257, 0.6662, 0.6313], ["Si", 0.8333, 0.1654, 0.6304], ["C", 0.1666, 0.6643, 0.6173], ["C", 0.3296, 0.9957, 0.617], ["C", 0.1681, 0.1661, 0.6174], ["C", 0.3313, 0.5006, 0.6157], ["C", 0.5017, 0.8349, 0.617], ["C", 0.5034, 0.3326, 0.6153], ["C", 0.6618, 0.6652, 0.616], ["C", 0.8301, 0.9979, 0.6167], ["C", 0.6669, 0.1667, 0.6171], ["C", 0.8345, 0.5015, 0.6174], ["C", 0.9964, 0.8296, 0.6162], ["C", 0.9983, 0.3317, 0.6155], ["Si", 0.1666, 0.6664, 0.5731], ["Si", 0.3323, 0.9989, 0.5732], ["Si", 0.1673, 0.1666, 0.573], ["Si", 0.3329, 0.5004, 0.5725], ["Si", 0.5006, 0.8336, 0.5732], ["Si", 0.5009, 0.333, 0.5725], ["Si", 0.6659, 0.6668, 0.5728], ["Si", 0.8321, 0.9993, 0.5728], ["Si", 0.6665, 0.1667, 0.5731], ["Si", 0.8334, 0.5004, 0.5732], ["Si", 0.9994, 0.8324, 0.5729], ["Si", 0.9995, 0.3332, 0.5722], ["C", 0.1667, 0.5, 0.5583], ["C", 0.3333, 0.8333, 0.5583], ["C", 0.1667, 1.0, 0.5583], ["C", 0.3333, 0.3333, 0.5583], ["C", 0.5, 0.6667, 0.5583], ["C", 0.5, 0.1667, 0.5583], ["C", 0.6667, 0.5, 0.5583], ["C", 0.8333, 0.8333, 0.5583], ["C", 0.6667, 1.0, 0.5583], ["C", 0.8333, 0.3333, 0.5583], ["C", 0.0, 0.6667, 0.5583], ["C", 0.0, 0.1667, 0.5583], ["Si", 0.1667, 0.5, 0.5148], ["Si", 0.3333, 0.8333, 0.5148], ["Si", 0.1667, 1.0, 0.5148], ["Si", 0.3333, 0.3333, 0.5148], ["Si", 0.5, 0.6667, 0.5148], ["Si", 0.5, 0.1667, 0.5148], ["Si", 0.6667, 0.5, 0.5148], ["Si", 0.8333, 0.8333, 0.5148], ["Si", 0.6667, 1.0, 0.5148], ["Si", 0.8333, 0.3333, 0.5148], ["Si", 0.0, 0.6667, 0.5148], ["Si", 0.0, 0.1667, 0.5148], ["C", 0.1667, 0.6667, 0.5002], ["C", 0.3333, 0.0, 0.5002], ["C", 0.1667, 0.1667, 0.5002], ["C", 0.3333, 0.5, 0.5002], ["C", 0.5, 0.8333, 0.5002], ["C", 0.5, 0.3333, 0.5002], ["C", 0.6667, 0.6667, 0.5002], ["C", 0.8333, 0.0, 0.5002], ["C", 0.6667, 0.1667, 0.5002], ["C", 0.8333, 0.5, 0.5002], ["C", 0.0, 0.8333, 0.5002], ["C", 0.0, 0.3333, 0.5002], ["Si", 0.1667, 0.6667, 0.4568], ["Si", 0.3333, 0.0, 0.4568], ["Si", 0.1667, 0.1667, 0.4568], ["Si", 0.3333, 0.5, 0.4568], ["Si", 0.5, 0.8333, 0.4568], ["Si", 0.5, 0.3333, 0.4568], ["Si", 0.6667, 0.6667, 0.4568], ["Si", 0.8333, 0.0, 0.4568], ["Si", 0.6667, 0.1667, 0.4568], ["Si", 0.8333, 0.5, 0.4568], ["Si", 0.0, 0.8333, 0.4568], ["Si", 0.0, 0.3333, 0.4568], ["C", 1.0, 0.5, 0.4424], ["C", 0.1667, 0.8333, 0.4424], ["C", 0.0, 0.0, 0.4424], ["C", 0.1667, 0.3333, 0.4424], ["C", 0.3333, 0.6667, 0.4424], ["C", 0.3333, 0.1667, 0.4424], ["C", 0.5, 0.5, 0.4424], ["C", 0.6667, 0.8333, 0.4424], ["C", 0.5, 1.0, 0.4424], ["C", 0.6667, 0.3333, 0.4424], ["C", 0.8333, 0.6667, 0.4424], ["C", 0.8333, 0.1667, 0.4424], ["Si", 1.0, 0.5, 0.3989], ["Si", 0.1667, 0.8333, 0.3989], ["Si", 0.0, 0.0, 0.3989], ["Si", 0.1667, 0.3333, 0.3989], ["Si", 0.3333, 0.6667, 0.3989], ["Si", 0.3333, 0.1667, 0.3989], ["Si", 0.5, 0.5, 0.3989], ["Si", 0.6667, 0.8333, 0.3989], ["Si", 0.5, 1.0, 0.3989], ["Si", 0.6667, 0.3333, 0.3989], ["Si", 0.8333, 0.6667, 0.3989], ["Si", 0.8333, 0.1667, 0.3989], ["C", 0.1667, 0.6667, 0.3844], ["C", 0.3333, 0.0, 0.3844], ["C", 0.1667, 0.1667, 0.3844], ["C", 0.3333, 0.5, 0.3844], ["C", 0.5, 0.8333, 0.3844], ["C", 0.5, 0.3333, 0.3844], ["C", 0.6667, 0.6667, 0.3844], ["C", 0.8333, 0.0, 0.3844], ["C", 0.6667, 0.1667, 0.3844], ["C", 0.8333, 0.5, 0.3844], ["C", 0.0, 0.8333, 0.3844], ["C", 0.0, 0.3333, 0.3844], ["H", 0.1667, 0.6667, 0.3597], ["H", 0.3333, 0.0, 0.3597], ["H", 0.1667, 0.1667, 0.3597], ["H", 0.3333, 0.5, 0.3597], ["H", 0.5, 0.8333, 0.3597], ["H", 0.5, 0.3333, 0.3597], ["H", 0.6667, 0.6667, 0.3597], ["H", 0.8333, 0.0, 0.3597], ["H", 0.6667, 0.1667, 0.3597], ["H", 0.8333, 0.5, 0.3597], ["H", 0.0, 0.8333, 0.3597], ["H", 0.0, 0.3333, 0.3597], ["Si", 0.0033, 0.5005, 0.0], ["Si", 0.1708, 0.8347, 0.9979], ["Si", 0.0019, 0.0001, 0.9996], ["Si", 0.1594, 0.3298, 0.0023], ["Si", 0.3357, 0.6675, 0.9988], ["Si", 0.3346, 0.1736, 0.0014], ["Si", 0.4983, 0.5019, 0.0024], ["Si", 0.6706, 0.8417, 0.9973], ["Si", 0.4996, 0.0033, 0.9985], ["Si", 0.6682, 0.3392, 0.0007], ["Si", 0.8333, 0.6703, 0.0009], ["Si", 0.8387, 0.1716, 0.0021], ["C", 0.1684, 0.6679, 0.0136], ["C", 0.334, 0.0034, 0.0137], ["C", 0.1656, 0.167, 0.0153], ["C", 0.3307, 0.4984, 0.0144], ["C", 0.5022, 0.837, 0.013], ["C", 0.503, 0.3377, 0.0158], ["C", 0.6665, 0.6718, 0.014], ["C", 0.8355, 0.0026, 0.0144], ["C", 0.6677, 0.1703, 0.0133], ["C", 0.8367, 0.5038, 0.0139], ["C", 0.0022, 0.833, 0.0137], ["C", 0.9997, 0.3369, 0.0166], ["Si", 0.1669, 0.6671, 0.0575], ["Si", 0.3332, 1.0, 0.0575], ["Si", 0.1661, 0.1663, 0.0584], ["Si", 0.3328, 0.4998, 0.0582], ["Si", 0.5006, 0.8342, 0.0571], ["Si", 0.5006, 0.3339, 0.0588], ["Si", 0.6668, 0.6684, 0.058], ["Si", 0.8334, 0.9999, 0.0578], ["Si", 0.6663, 0.167, 0.0577], ["Si", 0.8343, 0.5009, 0.058], ["Si", 0.0006, 0.8331, 0.0576], ["Si", 0.0, 0.3341, 0.0591], ["C", 0.1667, 0.5, 0.0723], ["C", 0.3333, 0.8333, 0.0723], ["C", 0.1667, 1.0, 0.0723], ["C", 0.3333, 0.3333, 0.0723], ["C", 0.5, 0.6667, 0.0723], ["C", 0.5, 0.1667, 0.0723], ["C", 0.6667, 0.5, 0.0723], ["C", 0.8333, 0.8333, 0.0723], ["C", 0.6667, 1.0, 0.0723], ["C", 0.8333, 0.3333, 0.0723], ["C", 0.0, 0.6667, 0.0723], ["C", 0.0, 0.1667, 0.0723], ["Si", 0.1667, 0.5, 0.1159], ["Si", 0.3333, 0.8333, 0.1159], ["Si", 0.1667, 1.0, 0.1159], ["Si", 0.3333, 0.3333, 0.1159], ["Si", 0.5, 0.6667, 0.1159], ["Si", 0.5, 0.1667, 0.1159], ["Si", 0.6667, 0.5, 0.1159], ["Si", 0.8333, 0.8333, 0.1159], ["Si", 0.6667, 1.0, 0.1159], ["Si", 0.8333, 0.3333, 0.1159], ["Si", 0.0, 0.6667, 0.1159], ["Si", 0.0, 0.1667, 0.1159], ["C", 0.1667, 0.6667, 0.1304], ["C", 0.3333, 0.0, 0.1304], ["C", 0.1667, 0.1667, 0.1304], ["C", 0.3333, 0.5, 0.1304], ["C", 0.5, 0.8333, 0.1304], ["C", 0.5, 0.3333, 0.1304], ["C", 0.6667, 0.6667, 0.1304], ["C", 0.8333, 0.0, 0.1304], ["C", 0.6667, 0.1667, 0.1304], ["C", 0.8333, 0.5, 0.1304], ["C", 0.0, 0.8333, 0.1304], ["C", 0.0, 0.3333, 0.1304], ["Si", 0.1667, 0.6667, 0.1738], ["Si", 0.3333, 0.0, 0.1738], ["Si", 0.1667, 0.1667, 0.1738], ["Si", 0.3333, 0.5, 0.1738], ["Si", 0.5, 0.8333, 0.1738], ["Si", 0.5, 0.3333, 0.1738], ["Si", 0.6667, 0.6667, 0.1738], ["Si", 0.8333, 0.0, 0.1738], ["Si", 0.6667, 0.1667, 0.1738], ["Si", 0.8333, 0.5, 0.1738], ["Si", 0.0, 0.8333, 0.1738], ["Si", 0.0, 0.3333, 0.1738], ["C", 1.0, 0.5, 0.1882], ["C", 0.1667, 0.8333, 0.1882], ["C", 0.0, 0.0, 0.1882], ["C", 0.1667, 0.3333, 0.1882], ["C", 0.3333, 0.6667, 0.1882], ["C", 0.3333, 0.1667, 0.1882], ["C", 0.5, 0.5, 0.1882], ["C", 0.6667, 0.8333, 0.1882], ["C", 0.5, 1.0, 0.1882], ["C", 0.6667, 0.3333, 0.1882], ["C", 0.8333, 0.6667, 0.1882], ["C", 0.8333, 0.1667, 0.1882], ["Si", 1.0, 0.5, 0.2318], ["Si", 0.1667, 0.8333, 0.2318], ["Si", 0.0, 0.0, 0.2318], ["Si", 0.1667, 0.3333, 0.2318], ["Si", 0.3333, 0.6667, 0.2318], ["Si", 0.3333, 0.1667, 0.2318], ["Si", 0.5, 0.5, 0.2318], ["Si", 0.6667, 0.8333, 0.2318], ["Si", 0.5, 1.0, 0.2318], ["Si", 0.6667, 0.3333, 0.2318], ["Si", 0.8333, 0.6667, 0.2318], ["Si", 0.8333, 0.1667, 0.2318], ["C", 0.1667, 0.6667, 0.2463], ["C", 0.3333, 0.0, 0.2463], ["C", 0.1667, 0.1667, 0.2463], ["C", 0.3333, 0.5, 0.2463], ["C", 0.5, 0.8333, 0.2463], ["C", 0.5, 0.3333, 0.2463], ["C", 0.6667, 0.6667, 0.2463], ["C", 0.8333, 0.0, 0.2463], ["C", 0.6667, 0.1667, 0.2463], ["C", 0.8333, 0.5, 0.2463], ["C", 0.0, 0.8333, 0.2463], ["C", 0.0, 0.3333, 0.2463], ["H", 0.1667, 0.6667, 0.2709], ["H", 0.3333, 0.0, 0.2709], ["H", 0.1667, 0.1667, 0.2709], ["H", 0.3333, 0.5, 0.2709], ["H", 0.5, 0.8333, 0.2709], ["H", 0.5, 0.3333, 0.2709], ["H", 0.6667, 0.6667, 0.2709], ["H", 0.8333, 0.0, 0.2709], ["H", 0.6667, 0.1667, 0.2709], ["H", 0.8333, 0.5, 0.2709], ["H", 0.0, 0.8333, 0.2709], ["H", 0.0, 0.3333, 0.2709], ["Si", 0.6961, 0.819, 0.7693], ["O", 0.6439, 0.0739, 0.7243], ["Lu", 0.2265, 0.3093, 0.7425], ["O", 0.2365, 0.8682, 0.8985], ["O", 0.4121, 0.5729, 0.8349], ["O", 0.4041, 0.9009, 0.8358], ["Lu", 0.5247, 0.8063, 0.8579], ["O", 0.5551, 0.8274, 0.781], ["O", 0.8015, 0.6615, 0.6686], ["O", 0.0867, 0.1289, 0.7163], ["Lu", 0.1953, 0.8469, 0.7476], ["Lu", 0.3836, 0.584, 0.786], ["O", 0.2469, 0.9213, 0.7931], ["O", 0.8586, 0.1922, 0.9643], ["Lu", 0.5403, 0.5006, 0.8633], ["Lu", 0.2237, 0.5888, 0.7086], ["O", 0.1391, 0.8098, 0.6699], ["O", 0.3306, 0.3763, 0.883], ["O", 0.7143, 0.7015, 0.7904], ["Si", 0.0013, 0.3237, 0.6831], ["O", 0.7821, 0.5504, 0.8578], ["Lu", 0.2189, 0.4758, 0.8655], ["O", 0.0057, 0.4804, 0.9613], ["Lu", 0.8339, 0.8048, 0.8397], ["O", 0.338, 0.657, 0.9622], ["O", 0.8588, 0.182, 0.6693], ["Lu", 0.1607, 0.129, 0.8654], ["O", 0.0028, 0.9887, 0.9629], ["O", 0.7076, 0.5078, 0.7258], ["O", 0.9753, 0.8364, 0.8846], ["Lu", 0.7818, 0.4178, 0.8986], ["O", 0.377, 0.5377, 0.7268], ["O", 0.6053, 0.0057, 0.885], ["O", 0.1703, 0.1508, 0.7776], ["O", 0.8592, 0.0301, 0.9053], ["O", 0.0189, 0.9948, 0.8309], ["O", 0.6686, 0.7812, 0.7318], ["Si", 0.994, 0.335, 0.942], ["O", 0.6517, 0.512, 0.9134], ["O", 0.6892, 0.8623, 0.9594], ["Lu", 0.5273, 0.8719, 0.7015], ["O", 0.1685, 0.4051, 0.7794], ["O", 0.3506, 0.6844, 0.669], ["O", 0.6663, 0.8267, 0.671], ["O", 0.3599, 0.1719, 0.6681], ["O", 0.0549, 0.6088, 0.7382], ["Lu", 0.5369, 0.1818, 0.7026], ["O", 0.5283, 0.2101, 0.9039], ["O", 0.9988, 0.8327, 0.7224], ["O", 0.0559, 0.2581, 0.849], ["O", 0.3291, 0.0595, 0.7283], ["Si", 0.0822, 0.7693, 0.8808], ["O", 0.0018, 0.4776, 0.6702], ["Lu", 0.6496, 0.46, 0.7727], ["Lu", 0.6631, 0.0847, 0.7719], ["O", 0.0109, 0.6084, 0.8974], ["O", 0.1278, 0.3152, 0.9647], ["O", 0.3396, 0.6765, 0.8882], ["Lu", 0.3611, 0.1706, 0.7933], ["O", 0.7453, 0.2931, 0.853], ["Si", 0.6545, 0.5077, 0.9497], ["Lu", 0.213, 0.6695, 0.9268], ["O", 0.5016, 0.0085, 0.6693], ["Lu", 0.9166, 0.6189, 0.7023], ["Lu", 0.3355, 0.0448, 0.9316], ["Si", 0.247, 0.8113, 0.819], ["O", 0.9832, 0.9824, 0.6669], ["O", 0.8653, 0.2422, 0.7873], ["O", 0.5047, 0.0157, 0.9607], ["O", 0.1508, 0.344, 0.6675], ["Lu", 0.8845, 0.9512, 0.7119], ["O", 0.7514, 0.9625, 0.8348], ["O", 0.431, 0.4028, 0.7736], ["O", 0.1857, 0.8347, 0.9605], ["O", 0.3432, 0.7898, 0.7299], ["O", 0.8033, 0.6556, 0.962], ["O", 0.5725, 0.2245, 0.7722], ["O", 0.1969, 0.1183, 0.9127], ["Lu", 0.8352, 0.1344, 0.8665], ["O", 0.4726, 0.4738, 0.6657], ["O", 0.8582, 0.2805, 0.9149], ["O", 0.2149, 0.6598, 0.8022], ["Lu", 0.0103, 0.4643, 0.777], ["O", 0.8348, 0.9816, 0.7663], ["Si", 0.7474, 0.4258, 0.8322], ["Lu", 0.6855, 0.0405, 0.9315], ["Lu", 0.5021, 0.1138, 0.8615], ["O", 0.3371, 0.1434, 0.8423], ["O", 0.0387, 0.3587, 0.7189], ["Lu", 0.994, 0.1394, 0.8003], ["O", 0.5797, 0.3776, 0.8244], ["O", 0.342, 0.1988, 0.9645], ["O", 0.844, 0.4909, 0.802], ["O", 0.6602, 0.7221, 0.8725], ["O", 0.6755, 0.3363, 0.6696], ["O", 0.5059, 0.4969, 0.9634], ["O", 0.1295, 0.4155, 0.916], ["Lu", 0.2856, 0.3257, 0.9311], ["Lu", 0.8763, 0.8685, 0.9268], ["O", 0.1138, 0.7631, 0.8441], ["Lu", 0.5888, 0.5927, 0.7015], ["Lu", 0.1772, 0.018, 0.6923], ["O", 0.6709, 0.3711, 0.9625]]}, "structure_after_r2scan": {"lattice_angstrom": [[9.228, 5.328, 0.0], [-9.228, 5.328, 0.0], [0.0, 0.0, 43.455]], "sites_fractional": [["Si", 0.9985, 0.4969, 0.6295], ["Si", 0.1591, 0.8256, 0.6318], ["Si", 0.9952, 0.9952, 0.6297], ["Si", 0.1659, 0.3347, 0.6298], ["Si", 0.3353, 0.6674, 0.6311], ["Si", 0.3402, 0.1688, 0.6308], ["Si", 0.4926, 0.4929, 0.6293], ["Si", 0.6655, 0.8292, 0.6317], ["Si", 0.4979, 0.9993, 0.6312], ["Si", 0.6663, 0.3325, 0.6323], ["Si", 0.8249, 0.6644, 0.6307], ["Si", 0.8323, 0.1645, 0.6298], ["C", 0.1657, 0.6635, 0.6169], ["C", 0.3291, 0.9952, 0.617], ["C", 0.1674, 0.1664, 0.6176], ["C", 0.3297, 0.4995, 0.6155], ["C", 0.5009, 0.8338, 0.6169], ["C", 0.5022, 0.3321, 0.6153], ["C", 0.6609, 0.6634, 0.6158], ["C", 0.8299, 0.9976, 0.6163], ["C", 0.6659, 0.1654, 0.6169], ["C", 0.833, 0.4998, 0.6172], ["C", 0.9956, 0.829, 0.6159], ["C", 0.9975, 0.331, 0.6153], ["Si", 0.1665, 0.6662, 0.573], ["Si", 0.3323, 0.9988, 0.5733], ["Si", 0.1673, 0.1668, 0.5732], ["Si", 0.3325, 0.5001, 0.5725], ["Si", 0.5004, 0.8335, 0.5732], ["Si", 0.5008, 0.3329, 0.5726], ["Si", 0.6656, 0.6663, 0.5727], ["Si", 0.832, 0.9991, 0.5727], ["Si", 0.6663, 0.1664, 0.5731], ["Si", 0.8331, 0.5, 0.5731], ["Si", 0.9992, 0.8322, 0.5728], ["Si", 0.9995, 0.333, 0.5722], ["C", 0.1667, 0.5, 0.5583], ["C", 0.3333, 0.8333, 0.5583], ["C", 0.1667, 1.0, 0.5583], ["C", 0.3333, 0.3333, 0.5583], ["C", 0.5, 0.6667, 0.5583], ["C", 0.5, 0.1667, 0.5583], ["C", 0.6667, 0.5, 0.5583], ["C", 0.8333, 0.8333, 0.5583], ["C", 0.6667, 1.0, 0.5583], ["C", 0.8333, 0.3333, 0.5583], ["C", 0.0, 0.6667, 0.5583], ["C", 0.0, 0.1667, 0.5583], ["Si", 0.1667, 0.5, 0.5148], ["Si", 0.3333, 0.8333, 0.5148], ["Si", 0.1667, 1.0, 0.5148], ["Si", 0.3333, 0.3333, 0.5148], ["Si", 0.5, 0.6667, 0.5148], ["Si", 0.5, 0.1667, 0.5148], ["Si", 0.6667, 0.5, 0.5148], ["Si", 0.8333, 0.8333, 0.5148], ["Si", 0.6667, 1.0, 0.5148], ["Si", 0.8333, 0.3333, 0.5148], ["Si", 0.0, 0.6667, 0.5148], ["Si", 0.0, 0.1667, 0.5148], ["C", 0.1667, 0.6667, 0.5002], ["C", 0.3333, 0.0, 0.5002], ["C", 0.1667, 0.1667, 0.5002], ["C", 0.3333, 0.5, 0.5002], ["C", 0.5, 0.8333, 0.5002], ["C", 0.5, 0.3333, 0.5002], ["C", 0.6667, 0.6667, 0.5002], ["C", 0.8333, 0.0, 0.5002], ["C", 0.6667, 0.1667, 0.5002], ["C", 0.8333, 0.5, 0.5002], ["C", 0.0, 0.8333, 0.5002], ["C", 0.0, 0.3333, 0.5002], ["Si", 0.1667, 0.6667, 0.4568], ["Si", 0.3333, 0.0, 0.4568], ["Si", 0.1667, 0.1667, 0.4568], ["Si", 0.3333, 0.5, 0.4568], ["Si", 0.5, 0.8333, 0.4568], ["Si", 0.5, 0.3333, 0.4568], ["Si", 0.6667, 0.6667, 0.4568], ["Si", 0.8333, 0.0, 0.4568], ["Si", 0.6667, 0.1667, 0.4568], ["Si", 0.8333, 0.5, 0.4568], ["Si", 0.0, 0.8333, 0.4568], ["Si", 0.0, 0.3333, 0.4568], ["C", 1.0, 0.5, 0.4424], ["C", 0.1667, 0.8333, 0.4424], ["C", 0.0, 0.0, 0.4424], ["C", 0.1667, 0.3333, 0.4424], ["C", 0.3333, 0.6667, 0.4424], ["C", 0.3333, 0.1667, 0.4424], ["C", 0.5, 0.5, 0.4424], ["C", 0.6667, 0.8333, 0.4424], ["C", 0.5, 1.0, 0.4424], ["C", 0.6667, 0.3333, 0.4424], ["C", 0.8333, 0.6667, 0.4424], ["C", 0.8333, 0.1667, 0.4424], ["Si", 1.0, 0.5, 0.3989], ["Si", 0.1667, 0.8333, 0.3989], ["Si", 0.0, 0.0, 0.3989], ["Si", 0.1667, 0.3333, 0.3989], ["Si", 0.3333, 0.6667, 0.3989], ["Si", 0.3333, 0.1667, 0.3989], ["Si", 0.5, 0.5, 0.3989], ["Si", 0.6667, 0.8333, 0.3989], ["Si", 0.5, 1.0, 0.3989], ["Si", 0.6667, 0.3333, 0.3989], ["Si", 0.8333, 0.6667, 0.3989], ["Si", 0.8333, 0.1667, 0.3989], ["C", 0.1667, 0.6667, 0.3844], ["C", 0.3333, 0.0, 0.3844], ["C", 0.1667, 0.1667, 0.3844], ["C", 0.3333, 0.5, 0.3844], ["C", 0.5, 0.8333, 0.3844], ["C", 0.5, 0.3333, 0.3844], ["C", 0.6667, 0.6667, 0.3844], ["C", 0.8333, 0.0, 0.3844], ["C", 0.6667, 0.1667, 0.3844], ["C", 0.8333, 0.5, 0.3844], ["C", 0.0, 0.8333, 0.3844], ["C", 0.0, 0.3333, 0.3844], ["H", 0.1667, 0.6667, 0.3597], ["H", 0.3333, 0.0, 0.3597], ["H", 0.1667, 0.1667, 0.3597], ["H", 0.3333, 0.5, 0.3597], ["H", 0.5, 0.8333, 0.3597], ["H", 0.5, 0.3333, 0.3597], ["H", 0.6667, 0.6667, 0.3597], ["H", 0.8333, 0.0, 0.3597], ["H", 0.6667, 0.1667, 0.3597], ["H", 0.8333, 0.5, 0.3597], ["H", 0.0, 0.8333, 0.3597], ["H", 0.0, 0.3333, 0.3597], ["Si", 0.0034, 0.4988, 0.9996], ["Si", 0.1693, 0.8334, 0.9973], ["Si", 0.0028, 0.0027, 0.001], ["Si", 0.1613, 0.33, 0.0025], ["Si", 0.3371, 0.6679, 0.9988], ["Si", 0.3351, 0.1705, 0.0008], ["Si", 0.4991, 0.5005, 0.0014], ["Si", 0.6707, 0.839, 0.9982], ["Si", 0.5014, 0.0015, 0.9982], ["Si", 0.6689, 0.3382, 0.0002], ["Si", 0.8333, 0.6694, 0.0003], ["Si", 0.8391, 0.1695, 0.0024], ["C", 0.1682, 0.667, 0.0131], ["C", 0.3345, 0.0012, 0.0132], ["C", 0.1689, 0.1683, 0.0157], ["C", 0.3323, 0.4987, 0.0141], ["C", 0.5024, 0.8359, 0.0134], ["C", 0.5026, 0.3357, 0.0152], ["C", 0.6667, 0.6691, 0.014], ["C", 0.8352, 0.0016, 0.0153], ["C", 0.6685, 0.1696, 0.0131], ["C", 0.8375, 0.5032, 0.0136], ["C", 0.0018, 0.8328, 0.0134], ["C", 0.0004, 0.3361, 0.0165], ["Si", 0.1667, 0.6669, 0.0572], ["Si", 0.3332, 0.9995, 0.0572], ["Si", 0.1671, 0.1668, 0.0585], ["Si", 0.3333, 0.4998, 0.0579], ["Si", 0.5005, 0.834, 0.0572], ["Si", 0.5004, 0.3335, 0.0583], ["Si", 0.6666, 0.6676, 0.0578], ["Si", 0.8332, 0.9998, 0.0581], ["Si", 0.6663, 0.1669, 0.0576], ["Si", 0.8346, 0.5008, 0.0577], ["Si", 0.0004, 0.8327, 0.0574], ["Si", 0.0001, 0.3341, 0.059], ["C", 0.1667, 0.5, 0.0723], ["C", 0.3333, 0.8333, 0.0723], ["C", 0.1667, 1.0, 0.0723], ["C", 0.3333, 0.3333, 0.0723], ["C", 0.5, 0.6667, 0.0723], ["C", 0.5, 0.1667, 0.0723], ["C", 0.6667, 0.5, 0.0723], ["C", 0.8333, 0.8333, 0.0723], ["C", 0.6667, 1.0, 0.0723], ["C", 0.8333, 0.3333, 0.0723], ["C", 0.0, 0.6667, 0.0723], ["C", 0.0, 0.1667, 0.0723], ["Si", 0.1667, 0.5, 0.1159], ["Si", 0.3333, 0.8333, 0.1159], ["Si", 0.1667, 1.0, 0.1159], ["Si", 0.3333, 0.3333, 0.1159], ["Si", 0.5, 0.6667, 0.1159], ["Si", 0.5, 0.1667, 0.1159], ["Si", 0.6667, 0.5, 0.1159], ["Si", 0.8333, 0.8333, 0.1159], ["Si", 0.6667, 1.0, 0.1159], ["Si", 0.8333, 0.3333, 0.1159], ["Si", 0.0, 0.6667, 0.1159], ["Si", 0.0, 0.1667, 0.1159], ["C", 0.1667, 0.6667, 0.1304], ["C", 0.3333, 0.0, 0.1304], ["C", 0.1667, 0.1667, 0.1304], ["C", 0.3333, 0.5, 0.1304], ["C", 0.5, 0.8333, 0.1304], ["C", 0.5, 0.3333, 0.1304], ["C", 0.6667, 0.6667, 0.1304], ["C", 0.8333, 0.0, 0.1304], ["C", 0.6667, 0.1667, 0.1304], ["C", 0.8333, 0.5, 0.1304], ["C", 0.0, 0.8333, 0.1304], ["C", 0.0, 0.3333, 0.1304], ["Si", 0.1667, 0.6667, 0.1738], ["Si", 0.3333, 0.0, 0.1738], ["Si", 0.1667, 0.1667, 0.1738], ["Si", 0.3333, 0.5, 0.1738], ["Si", 0.5, 0.8333, 0.1738], ["Si", 0.5, 0.3333, 0.1738], ["Si", 0.6667, 0.6667, 0.1738], ["Si", 0.8333, 0.0, 0.1738], ["Si", 0.6667, 0.1667, 0.1738], ["Si", 0.8333, 0.5, 0.1738], ["Si", 0.0, 0.8333, 0.1738], ["Si", 0.0, 0.3333, 0.1738], ["C", 1.0, 0.5, 0.1882], ["C", 0.1667, 0.8333, 0.1882], ["C", 0.0, 0.0, 0.1882], ["C", 0.1667, 0.3333, 0.1882], ["C", 0.3333, 0.6667, 0.1882], ["C", 0.3333, 0.1667, 0.1882], ["C", 0.5, 0.5, 0.1882], ["C", 0.6667, 0.8333, 0.1882], ["C", 0.5, 1.0, 0.1882], ["C", 0.6667, 0.3333, 0.1882], ["C", 0.8333, 0.6667, 0.1882], ["C", 0.8333, 0.1667, 0.1882], ["Si", 1.0, 0.5, 0.2318], ["Si", 0.1667, 0.8333, 0.2318], ["Si", 0.0, 0.0, 0.2318], ["Si", 0.1667, 0.3333, 0.2318], ["Si", 0.3333, 0.6667, 0.2318], ["Si", 0.3333, 0.1667, 0.2318], ["Si", 0.5, 0.5, 0.2318], ["Si", 0.6667, 0.8333, 0.2318], ["Si", 0.5, 1.0, 0.2318], ["Si", 0.6667, 0.3333, 0.2318], ["Si", 0.8333, 0.6667, 0.2318], ["Si", 0.8333, 0.1667, 0.2318], ["C", 0.1667, 0.6667, 0.2463], ["C", 0.3333, 0.0, 0.2463], ["C", 0.1667, 0.1667, 0.2463], ["C", 0.3333, 0.5, 0.2463], ["C", 0.5, 0.8333, 0.2463], ["C", 0.5, 0.3333, 0.2463], ["C", 0.6667, 0.6667, 0.2463], ["C", 0.8333, 0.0, 0.2463], ["C", 0.6667, 0.1667, 0.2463], ["C", 0.8333, 0.5, 0.2463], ["C", 0.0, 0.8333, 0.2463], ["C", 0.0, 0.3333, 0.2463], ["H", 0.1667, 0.6667, 0.2709], ["H", 0.3333, 0.0, 0.2709], ["H", 0.1667, 0.1667, 0.2709], ["H", 0.3333, 0.5, 0.2709], ["H", 0.5, 0.8333, 0.2709], ["H", 0.5, 0.3333, 0.2709], ["H", 0.6667, 0.6667, 0.2709], ["H", 0.8333, 0.0, 0.2709], ["H", 0.6667, 0.1667, 0.2709], ["H", 0.8333, 0.5, 0.2709], ["H", 0.0, 0.8333, 0.2709], ["H", 0.0, 0.3333, 0.2709], ["Si", 0.6999, 0.8028, 0.768], ["O", 0.6534, 0.0602, 0.7231], ["Lu", 0.2456, 0.2952, 0.7421], ["O", 0.2438, 0.8551, 0.8974], ["O", 0.4089, 0.5453, 0.8347], ["O", 0.4183, 0.8848, 0.8335], ["Lu", 0.5278, 0.7891, 0.8597], ["O", 0.5565, 0.8054, 0.7799], ["O", 0.801, 0.656, 0.6682], ["O", 0.0862, 0.1294, 0.7162], ["Lu", 0.1968, 0.8431, 0.7462], ["Lu", 0.385, 0.5669, 0.786], ["O", 0.2614, 0.9069, 0.7916], ["O", 0.8603, 0.1864, 0.9645], ["Lu", 0.5391, 0.4729, 0.8631], ["Lu", 0.2293, 0.578, 0.7088], ["O", 0.1373, 0.8092, 0.6694], ["O", 0.3267, 0.3483, 0.8835], ["O", 0.7233, 0.6867, 0.7886], ["Si", 0.9949, 0.3234, 0.683], ["O", 0.7837, 0.5309, 0.8558], ["Lu", 0.2207, 0.4537, 0.8654], ["O", 0.0063, 0.4758, 0.9605], ["Lu", 0.8305, 0.7878, 0.8371], ["O", 0.3409, 0.6609, 0.9621], ["O", 0.8567, 0.1804, 0.6687], ["Lu", 0.1567, 0.0998, 0.8633], ["O", 0.0105, 0.0087, 0.9646], ["O", 0.7144, 0.4978, 0.7247], ["O", 0.9935, 0.8313, 0.8791], ["Lu", 0.7895, 0.4104, 0.898], ["O", 0.3821, 0.5286, 0.7276], ["O", 0.6056, 0.9905, 0.8861], ["O", 0.1821, 0.1355, 0.777], ["O", 0.8653, 0.0124, 0.9045], ["O", 0.0166, 0.9783, 0.8275], ["O", 0.6746, 0.7706, 0.7306], ["Si", 0.9934, 0.3274, 0.9423], ["O", 0.6566, 0.5016, 0.9123], ["O", 0.6862, 0.8565, 0.961], ["Lu", 0.5261, 0.8622, 0.6996], ["O", 0.1684, 0.3821, 0.7773], ["O", 0.3474, 0.6801, 0.6687], ["O", 0.6689, 0.8235, 0.6701], ["O", 0.3596, 0.1702, 0.6681], ["O", 0.0599, 0.6076, 0.7374], ["Lu", 0.5431, 0.1752, 0.7036], ["O", 0.5177, 0.199, 0.9011], ["O", 0.0008, 0.8325, 0.7214], ["O", 0.0579, 0.2384, 0.8477], ["O", 0.3305, 0.0617, 0.7279], ["Si", 0.0943, 0.7566, 0.8779], ["O", 0.9977, 0.4771, 0.6695], ["Lu", 0.66, 0.4478, 0.7711], ["Lu", 0.6637, 0.0645, 0.7709], ["O", 0.0143, 0.5986, 0.8957], ["O", 0.1306, 0.3149, 0.9648], ["O", 0.3385, 0.656, 0.8881], ["Lu", 0.3723, 0.1556, 0.7923], ["O", 0.7583, 0.278, 0.8529], ["Si", 0.658, 0.5071, 0.9486], ["Lu", 0.2128, 0.6541, 0.9261], ["O", 0.502, 0.0052, 0.6692], ["Lu", 0.9272, 0.6211, 0.701], ["Lu", 0.3449, 0.0327, 0.9309], ["Si", 0.2609, 0.7936, 0.8167], ["O", 0.984, 0.983, 0.6666], ["O", 0.8648, 0.2244, 0.786], ["O", 0.5089, 0.0117, 0.9602], ["O", 0.147, 0.347, 0.668], ["Lu", 0.8822, 0.9533, 0.7109], ["O", 0.7474, 0.9436, 0.8353], ["O", 0.4419, 0.3892, 0.774], ["O", 0.1782, 0.8323, 0.9595], ["O", 0.3442, 0.7856, 0.7282], ["O", 0.8072, 0.6554, 0.961], ["O", 0.5793, 0.2114, 0.7675], ["O", 0.1725, 0.08, 0.9129], ["Lu", 0.8377, 0.1175, 0.866], ["O", 0.4678, 0.4739, 0.6656], ["O", 0.86, 0.2683, 0.9147], ["O", 0.225, 0.6422, 0.7996], ["Lu", 0.0105, 0.4421, 0.7723], ["O", 0.8365, 0.9677, 0.7661], ["Si", 0.754, 0.4042, 0.8311], ["Lu", 0.6939, 0.0224, 0.9324], ["Lu", 0.5094, 0.1017, 0.8599], ["O", 0.3328, 0.113, 0.8411], ["O", 0.0226, 0.3554, 0.719], ["Lu", 0.0042, 0.1315, 0.798], ["O", 0.5812, 0.3393, 0.8243], ["O", 0.3412, 0.186, 0.9633], ["O", 0.8476, 0.4698, 0.8003], ["O", 0.6563, 0.6944, 0.8692], ["O", 0.6709, 0.3302, 0.6695], ["O", 0.5081, 0.4939, 0.9623], ["O", 0.128, 0.4017, 0.9156], ["Lu", 0.2714, 0.2969, 0.9309], ["Lu", 0.9438, 0.8937, 0.9252], ["O", 0.1293, 0.7419, 0.8421], ["Lu", 0.6021, 0.5873, 0.6997], ["Lu", 0.1759, 0.016, 0.6917], ["O", 0.6726, 0.3698, 0.9621]]}, "definitions": "The barrier for holes is the channel's valence edge less the insulator's, and that for electrons is the insulator's conduction edge less the channel's. By our own rule, the glass's valence edge passes over one filled level for every 20 anions, which in oxides usually puts it 0.2 to 0.7 eV under the highest, and with nitrogen can put it further. Its conduction edge passes over up to as many empty levels that are spread over fewer than ten atoms.", "run_times": ["r²SCAN and HSE06 on the channel's crystal (8 atoms): 8 s on 16 vCPUs (Intel Xeon).", "melt, quench and vibrations of the glass with PET-MAD, 6 runs (104 atoms): 1,004 to 2,505 s each on 4 vCPUs (AMD EPYC, Intel Xeon).", "r²SCAN relaxation of the glass in the DFT code, 6 runs (104 atoms): 158 to 762 s each on 16 vCPUs (AMD EPYC, Intel Xeon).", "levels of the glass in the DFT code, once with HSE06 and twice with dielectric-dependent PBE0, 6 runs (104 atoms): 435 to 1,070 s each on 16 vCPUs (AMD EPYC, Intel Xeon).", "melt and quench of the insulator on the channel with PET-MAD, 10 runs (271 atoms): 732 to 2,249 s each on 16 vCPUs (AMD EPYC, Intel Xeon).", "r²SCAN relaxation of the stack in the DFT code, 10 runs (367 atoms): 193 to 466 s each on 16 vCPUs (AMD EPYC, Intel Xeon)."]}